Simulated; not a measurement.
{"formula": "BeF2", "space_group": "P4_12_12", "property": "band gap under pressure", "method": {"name": "r²SCAN, from cells of slightly less and more volume with the shape and atoms relaxed, at 0 K", "program": "dft", "known_error": "In our tests of r²SCAN on nine mostly stiff crystals without moments, the gap's dE/d ln V was on average 1.0 eV from the measured one and its dE/dP 7 meV per GPa, though a soft crystal's error per GPa can be many times that."}, "notes": ["The remaining notes are on the crystal's structure and ground state.", "The gap of a halide in r²SCAN is typically 25 to 35% too narrow, by our tests."], "caution": "The crystal's structure or ground state is in some doubt; see the notes after the results.", "values": {"gap_slope_with_pressure_meV_per_GPa": 337, "gap_slope_with_log_volume_eV": -2.92, "least_direct_gap_slope_with_log_volume_eV": -2.92, "hydrostatic_bulk_modulus_GPa": 8.7}, "measured": ["Measured on BeF2 (amorphous): bulk modulus 19 GPa (adiabatic)."], "structure": {"cell": {"a": 4.695, "c": 6.354}, "sites": [["Be", "4a", 0.1845, 0.1845, 0], ["F", "8b", 0.132, 0.7669, 0.4431]], "relaxed_in": "r²SCAN", "starting_structure": "a calculated one from the Materials Cloud three-dimensional crystals database, as copied in the data set Massive Atomic Diversity"}, "ground_state": {"method": "r²SCAN", "program": "dft", "energy_above_hull_meV_per_atom": 6, "band_gap_eV": 9.22, "magnetic_order": "none"}, "notes_on_the_results": {"notes": ["With 0.5% less and more volume (steps of 0.005 in ln V), and the shape and atoms relaxed, the pressure changes by +0.045 and −0.042 GPa, which is a bulk modulus of 8.7 GPa. Each 1% of volume changes a by 0.27% and c by 0.46%.", "The r²SCAN gap changes by +14.7 meV when squeezed and by −14.5 meV when stretched, so dE/d ln V is −2.92 eV and dE/dP is 336.8 meV per GPa.", "The gap stays direct, so the least direct gap has nearly the same slope.", "The usual steps of 2%, with a looser tolerance on the forces, were set aside, since their pressures changed unevenly. That may be the crystal's own response, in which case these results hold only for small changes of volume, or it may be numerical, as where a run ends in a higher electronic state.", "The three cells that give the values were all relaxed in the DFT code. The run times, inputs and messages also cover those of the larger steps.", "The remaining notes are on the crystal's structure and ground state.", "The crystal lies 6 meV per atom above another structure of this formula, a measured one (COD 4324085) in space group P3_121."]}, "run_times": {"this_property": ["r²SCAN relaxation in a fixed cell, 5 runs (12 atoms, 256 k-points): from 5 s to 11 s (both of those: 4 steps) on 16 vCPUs (AMD EPYC), summing to 36 s.", "r²SCAN single point with band energies, 3 runs (12 atoms, 64 k-points, bands at 42 k-points): 10 s each on 4 vCPUs (AMD EPYC), summing to 30 s.", "r²SCAN relaxation in a fixed cell, 3 runs (12 atoms, 256 k-points, 3 steps): 16 s each on 4 vCPUs (Intel Xeon), summing to 48 s.", "r²SCAN single point with band energies, 3 runs (12 atoms, 64 k-points, bands at 42 k-points): 8 to 9 s each on 4 vCPUs (Intel Xeon), summing to 25 s.", "Together these used 16 vCPU-minutes."]}}